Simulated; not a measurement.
{"reaction": "[Ca(H₂O)₈]²⁺ + C₅H₇O₂⁻ ⇌ [Ca(C₅H₇O₂)(H₂O)₅]⁺ + 3 H₂O", "what": "Binding of C₅H₇O₂⁻, to give Ca(II) with 1 × acetylacetonate, at a net charge of +1", "ligand": {"name": "acetylacetonate", "as_a_neutral_molecule": "C₅H₈O₂", "SMILES_without_its_movable_protons,_and_with_its_donors_numbered": "CC(=[O:1])[CH-:3]C(C)=[O:2]"}, "about": "An equilibrium in water at 25 °C and infinite dilution, of the sort that decides what wet etches, cleans and polishes dissolve and keep in solution. A complex here has one central atom, and is given in its lowest form found, with whatever number of bound waters that has. Ions and ligands are crossed to fill series, so many of these species would really precipitate, polymerise or react further, or form too slowly to be seen, and none of that is considered.", "series": ["Binding of C₅H₇O₂⁻, to give M(II) with 1 × acetylacetonate, at a net charge of +1", "Binding of L, with a charge of −1, to give Ca(II) with 1 × L, at a net charge of +1", "Binding of C₅H₇O₂⁻, to give Ca(II) with n × acetylacetonate, at a net charge of +2 − n"], "method": {"solvent": "There are two models of the water, both inside a continuum. The fuller one gives each solute 12 explicit outer waters, beyond any that are bound to its centre. The other has no outer waters. The continuum has no hydrogen bonds, and hydrates small or highly charged ions too weakly, so without outer waters a reaction that neutralises charge is often too favourable by many powers of ten.", "structures": "The learned potential OrbMol-v2, with a cheap continuum and corrections from DFT, searched the number of bound waters, the donors, the protons' places, the shape and the conformation. The lowest forms were then relaxed in B3LYP-D4 by PySCF, in C-PCM water with SMD's radii, with def2-SVP on H to F, def2-TZVP on heavier atoms (less the main groups' f functions), and diffuse functions on N, chalcogens and halogens. They were ranked by their free energy in ωB97M-V, the main method, less 8 kJ/mol for each bound water, which is our estimate of its gain from outer waters. The lowest was given outer waters, as were any close second and any likely form with one or two more bound waters, which may last only among outer ones. The lowest of those was then taken, by that method and the potential's vibrations, or by DFT's own where those were in doubt. It's used in every method. The model with no outer waters uses the form from which that cluster was begun, which needn't be its own lowest. Except under its clusters, a species is described below as it is with no outer waters.", "outer_waters": "The learned potential searched about 250 arrangements of the outer waters on that form, and B3LYP-D4 relaxed the whole of the likeliest cluster in which the solute keeps its protons and ligands. Its vibrations are from one-sided differences of DFT's forces, less the potential's estimate of their anharmonic error. A solute X has the chemical potential of X(H₂O)₁₂, less that of (H₂O)₁₂ at a twelfth of the liquid's concentration. One minimum so stands for the liquid's many arrangements. Bound waters may come off as it relaxes, which leaves more than 12 outer ones, and those further ones are subtracted at water's own chemical potential. The solute's conformation isn't searched again among the waters, so it may keep an inner hydrogen bond that they would really open. A free ligand, or an ion with only water's ligands, usually has the mean of two or three independent searches. Any CCSD(T) value with outer waters is ωB97M-V's, plus what CCSD(T) changes in the reaction without them, in which each proton is for this counted as H₃O⁺ less H₂O. There is none if a species has another form among the waters.", "free_energies": "All methods share the terms for nuclear motion: a rigid rotor with B3LYP-D4's unscaled harmonic vibrations, from differences of its forces, with Grimme's free-rotor entropy for modes under about 100 cm⁻¹. Small imaginary wavenumbers, which waters' nearly free turns often give, count as real. The terms include the spin's multiplicity and the symmetry number, which for a complex and its clusters is that of its donors on the nearest ideal polyhedron, halved if it's chiral and its ligand isn't. A linear complex has the whole molecule's, if that is larger. Other forms, conformers and orbital degeneracy aren't counted. Solutes are at 1 mol/L, and water is the pure liquid.", "energies": "Final energies are single points by PySCF, in the def2-TZVPD basis with density fitting, in SMD's continuum of water at 25 °C, with SMD18's radii for Br and I and at least 2 Å for each metal. Elements past Kr have def2's scalar-relativistic core potentials, and there is no other relativity, no spin–orbit coupling and no counterpoise correction. The second continuum is C-PCM, with 1.2 times the van der Waals radii (1.32 Å for H, and at least 2.4 Å for metals) and no surface tensions. The values in a vacuum are on the same structures. There most ions with two or more negative charges don't bind their last electrons, which only the basis holds in.", "water": "With outer waters, a water molecule's chemical potential is the step from (H₂O)₁₂ to (H₂O)₁₃, by the means of about 16 searches of each. Without them, it's that of one molecule in the continuum, at 55.34 mol/L.", "properties": "Charges, spins and Wiberg's bond orders are of ωB97M-V's orbitals in SMD, in intrinsic atomic orbitals that are built on the free atoms' Hartree–Fock orbitals. The frontier levels are that calculation's too, where the lowest empty one is often a diffuse state, and the dipole is about the centre of mass.", "tests": "Of 464 species that were searched again with twice the starts, 13 came out over 14 kJ/mol lower with outer waters, which is 2.5 powers of ten in a constant, and 13 as much higher. The largest fall was 25 kJ/mol. Of 925 searches of outer waters on ions that had several, 1 ended over 25 kJ/mol above their middle one, or the lower of two. Such a stray is left out, but wouldn't be noticed in a complex with a ligand, which nearly always has only one. In 189 reactions with no outer waters, ωB97M-V/def2-QZVPPD was 2.9 kJ/mol from the main method on average (4.2% of their free energies' mean size). In 189 reactions with no outer waters, ωB97M-V by Psi4 was 0.9 kJ/mol from the main method on average (1.3% of their free energies' mean size).", "runs": "The runs below include those on rival forms, whose warnings needn't apply to the forms that are used."}, "results": [{"model": "with 12 outer waters", "equation": "[Ca(H₂O)₈]²⁺ + C₅H₇O₂⁻ ⇌ [Ca(C₅H₇O₂)(H₂O)₅]⁺ + 3 H₂O", "known_error": "Against 553 binding constants that were measured, or follow from measured constants, ωB97M-V's values with 12 outer waters were 2.5 powers of ten off on average (50% of their mean size), with a mean error of +1.8. The other methods' average misses were: PBE0-D3(BJ) 3.3, r²SCAN-D4 2.9, CCSD(T) 2.5 (on 131). Between like-charged cases that differ only in the ion or the ligand, the 2741 changes were off by 67% of their measured mean size, and 92% of the 1754 of a power of ten or more had the right sign. Within one oxidation state, the 2708 changes were off by 67% of their measured mean size, and 92% of the 1736 of a power of ten or more had the right sign. The check of ωB97M-V, whose marks were 2 powers of ten, 50% and 85%, was missed. For the 172 with a ligand that we class, like this one, as binding by two donors, the mean error was +2.3, with a standard deviation of 1.8. For the 137 with this case's charges, the mean error was +1.3, with a standard deviation of 2.0. For the 14 with this ion, the mean error was +2.7, with a standard deviation of 3.2. For the 27 with this ligand, the mean error was +2.8, with a standard deviation of 1.5.", "scatter": "Independent searches of one solute's outer waters scatter by about 6 kJ/mol, which here is a standard deviation of about 1.4 in the value.", "log₁₀ K of binding": {"ωB97M-V": 6.2, "PBE0-D3(BJ)": 9.2, "r²SCAN-D4": 7.5}, "agreement": "The 3 methods agree in sign, and span 3.0, or 48% of ωB97M-V's value. They share the structures and the model of the water, whose errors aren't in that spread."}, {"model": "with no outer waters", "equation": "[Ca(H₂O)₉]²⁺ + C₅H₇O₂⁻ ⇌ [Ca(C₅H₇O₂)(H₂O)₅]⁺ + 4 H₂O", "known_error": "Against 553 binding constants that were measured, or follow from measured constants, ωB97M-V's values with no outer waters were 9.3 powers of ten off on average (185% of their mean size), with a mean error of +9.3. The other methods' average misses were: PBE0-D3(BJ) 10.0, r²SCAN-D4 10.1, LC-ωPBE-D3(BJ) 10.4, CCSD(T) 9.1 (on 188). Between like-charged cases that differ only in the ion or the ligand, the 2741 changes were off by 121% of their measured mean size, and 93% of the 1754 of a power of ten or more had the right sign. Within one oxidation state, the 2708 changes were off by 120% of their measured mean size, and 93% of the 1736 of a power of ten or more had the right sign. The check of ωB97M-V, whose marks were 2 powers of ten, 50% and 85%, was missed. For the 172 with a ligand that we class, like this one, as binding by two donors, the mean error was +9.8, with a standard deviation of 4.6. For the 137 with this case's charges, the mean error was +7.7, with a standard deviation of 4.2. For the 14 with this ion, the mean error was +9.7, with a standard deviation of 5.2. For the 27 with this ligand, the mean error was +10.1, with a standard deviation of 3.0.", "log₁₀ K of binding": {"ωB97M-V": 13.2, "PBE0-D3(BJ)": 14.0, "r²SCAN-D4": 12.4, "LC-ωPBE-D3(BJ)": 15.2}, "agreement": "The 4 methods agree in sign, and span 2.8, or 21% of ωB97M-V's value. They share the structures and the model of the water, whose errors aren't in that spread.", "in_another_continuum": {"ωB97M-V in C-PCM": 14.5}}], "free_energy's_parts_kJ_per_mol": {"ωB97M-V energy in a vacuum": -674.4, "ωB97M-V SMD solvation": 662.7, "B3LYP-D4 nuclear motion, with spin and symmetry": -63.8, "total with no outer waters": -75.5, "ωB97M-V change to the model with outer waters": 40.0, "total with 12 outer waters": -35.5}, "species": [{"species": "[Ca(H₂O)₉]²⁺", "spin": "singlet", "coordination_number": 9, "shape": "tricapped trigonal prismatic", "bonds_to_the_centre": [{"donor": "H₂O", "B3LYP-D4_lengths_Å": [2.472, 2.479, 2.487, 2.487, 2.497, 2.512, 2.567, 2.656, 2.677], "ωB97M-V_bond_orders": [0.06, 0.06, 0.05, 0.06, 0.05, 0.05, 0.04, 0.04, 0.04]}], "ωB97M-V_charges_e": {"Ca": 1.75, "H₂O, on average": 0.03}, "most_positive_proton": {"on": "O", "ωB97M-V_charge_e": 0.421, "B3LYP-D4_bond_length_Å": 0.97}, "ωB97M-V_levels_eV": {"highest filled": -11.918, "lowest empty": 0.294}, "ωB97M-V_dipole_D": 3.21, "ωB97M-V_SMD_solvation_energy_kJ_per_mol": -825.2, "B3LYP-D4_zero_point_energy_kJ_per_mol": 558.8, "symmetry_number": 6, "searched": {"relaxations by the learned potential": 264, "constitutions ranked by DFT": 12, "forms that DFT began to relax": 6}, "other_forms": [{"form": "[Ca(H₂O)₈]²⁺", "spin": "singlet", "shape": "square antiprismatic", "donors": {"H₂O": 8}, "free_energy_above_it_with_no_outer_waters_kJ_per_mol": {"ωB97M-V": -18.5, "PBE0-D3(BJ)": -20.8, "r²SCAN-D4": -16.7, "LC-ωPBE-D3(BJ)": -23.5}}, {"form": "[Ca(H₂O)₇]²⁺", "spin": "singlet", "shape": "pentagonal bipyramidal", "donors": {"H₂O": 7}, "free_energy_above_it_with_no_outer_waters_kJ_per_mol": {"ωB97M-V": -15.8, "PBE0-D3(BJ)": -21.1, "r²SCAN-D4": -13.0, "LC-ωPBE-D3(BJ)": -25.9}}], "forms_compared_with_outer_waters": {"about": "Each is from its own search, and as DFT left it. Their free energies are by ωB97M-V and the learned potential's vibrations, and are unsure by about 10 kJ/mol. ", "forms": [{"form": "[Ca(H₂O)₈]²⁺", "spin": "singlet", "shape": "dodecahedral", "donors": {"H₂O": 8}, "free_energy_kJ_per_mol": 0}, {"form": "[Ca(H₂O)₈]²⁺", "spin": "singlet", "shape": "square antiprismatic", "donors": {"H₂O": 8}}]}, "its_clusters_with_outer_waters": [{"its_form_in_this_cluster": {"form": "[Ca(H₂O)₈]²⁺", "spin": "singlet", "shape": "dodecahedral", "donors": {"H₂O": 8}}, "hydrogen_bonds_given_to_the_outer_waters": 13, "hydrogen_bonds_taken_from_them": 6, "ωB97M-V_charge_on_them_e": 0.41, "B3LYP-D4_bonds_to_the_centre_Å": {"H₂O": [2.457, 2.47, 2.472, 2.488, 2.489, 2.501, 2.555, 2.726]}, "ωB97M-V_chemical_potential_less_that_with_no_outer_waters_kJ_per_mol": 3.6}, {"its_form_in_this_cluster": {"form": "[Ca(H₂O)₈]²⁺", "spin": "singlet", "shape": "square antiprismatic", "donors": {"H₂O": 8}}, "hydrogen_bonds_given_to_the_outer_waters": 13, "hydrogen_bonds_taken_from_them": 5, "ωB97M-V_charge_on_them_e": 0.48, "B3LYP-D4_bonds_to_the_centre_Å": {"H₂O": [2.448, 2.454, 2.456, 2.528, 2.542, 2.543, 2.567, 2.571]}, "ωB97M-V_chemical_potential_less_that_with_no_outer_waters_kJ_per_mol": 7.1}]}, {"species": "C₅H₇O₂⁻", "spin": "singlet", "ωB97M-V_most_negative_donor's_charge_e": -0.73, "ωB97M-V_levels_eV": {"highest filled": -7.917, "lowest empty": 1.159}, "ωB97M-V_dipole_D": 3.38, "ωB97M-V_SMD_solvation_energy_kJ_per_mol": -252.1, "B3LYP-D4_zero_point_energy_kJ_per_mol": 285.4, "symmetry_number": 1, "searched": {"relaxations by the learned potential": 176, "constitutions ranked by DFT": 1, "forms that DFT began to relax": 3}, "its_clusters_with_outer_waters": [{"hydrogen_bonds_given_to_the_outer_waters": 0, "hydrogen_bonds_taken_from_them": 6, "ωB97M-V_charge_on_them_e": -0.41, "ωB97M-V_chemical_potential_less_that_with_no_outer_waters_kJ_per_mol": -14.3}, {"hydrogen_bonds_given_to_the_outer_waters": 0, "hydrogen_bonds_taken_from_them": 5, "ωB97M-V_charge_on_them_e": -0.37, "ωB97M-V_chemical_potential_less_that_with_no_outer_waters_kJ_per_mol": -11.1}, {"hydrogen_bonds_given_to_the_outer_waters": 0, "hydrogen_bonds_taken_from_them": 5, "ωB97M-V_charge_on_them_e": -0.37, "ωB97M-V_chemical_potential_less_that_with_no_outer_waters_kJ_per_mol": -7.1}]}, {"species": "[Ca(C₅H₇O₂)(H₂O)₅]⁺", "spin": "singlet", "coordination_number": 7, "shape": "pentagonal bipyramidal", "opposite_each_other": ["H₂O and H₂O"], "bonds_to_the_centre": [{"donor": "carbonyl O of C₅H₇O₂", "B3LYP-D4_lengths_Å": [2.329, 2.331], "ωB97M-V_bond_orders": [0.07, 0.07]}, {"donor": "H₂O", "B3LYP-D4_lengths_Å": [2.412, 2.419, 2.45, 2.452, 2.463], "ωB97M-V_bond_orders": [0.06, 0.06, 0.05, 0.05, 0.05]}], "ωB97M-V_charges_e": {"Ca": 1.76, "C₅H₇O₂": -0.9, "H₂O, on average": 0.03}, "most_positive_proton": {"on": "O", "ωB97M-V_charge_e": 0.428, "B3LYP-D4_bond_length_Å": 0.969}, "ωB97M-V_levels_eV": {"highest filled": -8.498, "lowest empty": 0.423}, "ωB97M-V_dipole_D": 11.08, "ωB97M-V_SMD_solvation_energy_kJ_per_mol": -291.4, "B3LYP-D4_zero_point_energy_kJ_per_mol": 597.5, "symmetry_number": 2, "searched": {"relaxations by the learned potential": 220, "constitutions ranked by DFT": 32, "forms that DFT began to relax": 9}, "other_forms": [{"form": "[Ca(C₅H₇O₂)(H₂O)₆]⁺", "spin": "singlet", "shape": "dodecahedral", "donors": {"carbonyl O of C₅H₇O₂": 2, "H₂O": 6}, "free_energy_above_it_with_no_outer_waters_kJ_per_mol": {"ωB97M-V": 12.2, "PBE0-D3(BJ)": 15.1, "r²SCAN-D4": 10.3, "LC-ωPBE-D3(BJ)": 17.4}}, {"form": "[Ca(C₅H₇O₂)(H₂O)₄]⁺", "spin": "singlet", "shape": "octahedral", "donors": {"carbonyl O of C₅H₇O₂": 2, "H₂O": 4}, "free_energy_above_it_with_no_outer_waters_kJ_per_mol": {"ωB97M-V": 8.3, "PBE0-D3(BJ)": 3.2, "r²SCAN-D4": 10.1, "LC-ωPBE-D3(BJ)": 1.8}}], "B3LYP-D4_harmonic_wavenumbers_cm⁻¹": "8 28 36 45 61 66 82 84 86 88 97 101 115 119 126 130 141 152 155 165 171 174 180 182 192 194 208 219 222 246 276 283 299 346 369 378 388 395 396 416 537 577 655 677 797 945 950 1022 1023 1032 1035 1215 1275 1353 1356 1394 1425 1425 1430 1454 1544 1567 1568 1575 1581 1584 1611 3028 3028 3102 3102 3146 3147 3206 3768 3769 3770 3771 3773 3845 3849 3850 3852 3852", "B3LYP-D4_atoms_Å": "Ca 0.000 0.000 0.000; C 0.233 -3.022 -3.562; C -0.169 -1.754 -2.842; O 0.130 -1.681 -1.607; C -0.843 -0.747 -3.569; C -1.305 0.479 -3.043; C -2.038 1.431 -3.962; O -1.154 0.855 -1.836; H 1.324 -3.155 -3.480; H -0.235 -3.886 -3.062; H -0.052 -3.021 -4.622; H -1.038 -0.942 -4.624; H -2.130 1.050 -4.988; H -1.508 2.398 -3.981; H -3.045 1.624 -3.556; O -0.968 2.137 0.713; O 1.208 0.784 1.998; O 2.009 0.823 -1.051; O -2.028 -0.858 1.001; O 0.908 -1.969 1.141; H -1.687 2.498 0.171; H 1.454 -1.979 1.942; H 2.631 1.465 -0.676; H 2.014 0.359 2.329; H -2.216 -1.808 1.060; H 2.096 0.909 -2.013; H 1.317 1.727 2.198; H -2.891 -0.435 0.868; H 1.218 -2.715 0.605; H -1.179 2.390 1.625", "forms_compared_with_outer_waters": {"about": "Each is from its own search, and as DFT left it. Their free energies are by ωB97M-V and the learned potential's vibrations, and are unsure by about 10 kJ/mol. ", "forms": [{"form": "[Ca(C₅H₇O₂)(H₂O)₅]⁺", "spin": "singlet", "shape": "pentagonal bipyramidal", "donors": {"carbonyl O of C₅H₇O₂": 2, "H₂O": 5}, "free_energy_kJ_per_mol": 0}, {"form": "[Ca(C₅H₇O₂)(H₂O)₆]⁺", "spin": "singlet", "shape": "square antiprismatic", "donors": {"carbonyl O of C₅H₇O₂": 2, "H₂O": 6}, "free_energy_kJ_per_mol": 3}]}, "its_clusters_with_outer_waters": [{"hydrogen_bonds_given_to_the_outer_waters": 10, "hydrogen_bonds_taken_from_them": 5, "ωB97M-V_charge_on_them_e": 0.25, "B3LYP-D4_bonds_to_the_centre_Å": {"carbonyl O of C₅H₇O₂": [2.363, 2.39], "H₂O": [2.401, 2.415, 2.474, 2.512, 2.527]}, "ωB97M-V_chemical_potential_less_that_with_no_outer_waters_kJ_per_mol": -1.7}], "the_first_cluster's_B3LYP-D4_atoms_Å": "Ca 0.000 0.000 0.000; C 0.701 -2.556 -3.866; C 0.086 -1.463 -3.025; O 0.139 -1.613 -1.757; C -0.512 -0.366 -3.677; C -1.201 0.693 -3.051; C -1.899 1.717 -3.914; O -1.294 0.846 -1.787; H 1.755 -2.691 -3.572; H 0.185 -3.509 -3.662; H 0.648 -2.343 -4.941; H -0.495 -0.370 -4.767; H -1.720 1.560 -4.985; H -1.564 2.727 -3.628; H -2.984 1.671 -3.720; O -0.721 2.275 0.831; O 1.302 0.687 1.988; O 2.033 0.630 -1.140; O -2.076 -0.813 0.892; O 0.865 -2.020 1.216; H -1.457 2.629 0.283; H 1.713 -1.874 1.696; H 2.627 1.301 -0.734; H 2.065 0.105 2.203; H -1.977 -1.368 1.694; H 2.599 -0.179 -1.188; H 1.619 1.613 2.005; H -2.793 -0.169 1.097; H 1.006 -2.807 0.635; H -1.108 2.220 1.738; O 2.300 -0.831 5.236; H 1.412 -0.479 4.999; H 2.717 -0.127 5.756; O 3.696 -1.568 -0.917; H 3.151 -2.233 -0.468; H 4.206 -1.127 -0.200; O 1.651 3.424 1.525; H 1.552 4.104 2.208; H 0.742 3.220 1.194; O -1.946 1.992 3.303; H -2.009 2.743 3.911; H -1.392 1.310 3.760; O 3.766 2.348 0.195; H 4.283 3.001 -0.300; H 3.092 2.859 0.703; O -0.185 0.093 4.201; H -0.579 -0.774 3.951; H 0.342 0.344 3.402; O -3.005 2.663 -0.715; H -2.485 1.980 -1.208; H -3.464 2.164 -0.008; O -1.111 -2.258 3.058; H -1.286 -3.141 3.415; H -0.339 -2.349 2.442; O 0.997 -3.914 -0.713; H 1.867 -4.152 -1.066; H 0.709 -3.112 -1.230; O 3.105 -1.305 2.631; H 3.903 -0.861 2.267; H 3.032 -1.118 3.595; O 4.932 -0.008 1.052; H 4.590 0.886 0.807; H 5.892 0.085 1.133; O -3.871 1.173 1.532; H -4.741 0.973 1.908; H -3.316 1.505 2.278"}], "run_times": ["a search by a learned potential (OrbMol-v2, with a cheap continuum), with single points by B3LYP-D4 in C-PCM water in PySCF, 3 runs (3 to 28 atoms): 18 to 263 s each on 8 vCPUs (AMD EPYC).", "relaxation of the likeliest forms by B3LYP-D4 in C-PCM water, in PySCF, 2 runs (22 to 28 atoms): 233 to 1,302 s each on 8 vCPUs (AMD EPYC).", "a search by a learned potential (OrbMol-v2, with a cheap continuum), with single points and forces by B3LYP-D4 in C-PCM water in PySCF (28 atoms): 265 s on 8 vCPUs (AMD EPYC).", "relaxation of the likeliest forms by B3LYP-D4 in C-PCM water, in PySCF, 2 runs (3 to 14 atoms): 17 to 129 s each on 4 vCPUs (AMD EPYC).", "vibrations by B3LYP-D4 in C-PCM water, in PySCF, 2 runs (3 to 14 atoms): 5 to 218 s each on 4 vCPUs (AMD EPYC).", "def2-TZVPD single points in PySCF, in four functionals in SMD water, and in ωB97M-V also in C-PCM and a vacuum, 9 runs (3 to 28 atoms): 11 to 1,116 s each on 4 vCPUs (AMD EPYC, Intel Xeon).", "vibrations by B3LYP-D4 in C-PCM water, in PySCF, 7 runs (22 to 33 atoms): 368 to 1,862 s each on 16 vCPUs (AMD EPYC, Intel Xeon).", "a search of outer waters by a learned potential (OrbMol-v2, with a cheap continuum), 9 runs (50 to 69 atoms): 949 to 1,670 s each on 32 vCPUs (AMD EPYC).", "relaxation with outer waters by B3LYP-D4 in C-PCM water, in PySCF, 7 runs (50 to 64 atoms): 524 to 1,506 s each on 16 vCPUs (AMD EPYC, Intel Xeon).", "def2-TZVPD single points in PySCF, in three functionals in SMD water, 6 runs (61 to 69 atoms): 722 to 1,696 s each on 32 vCPUs (AMD EPYC).", "vibrations with outer waters by B3LYP-D4 in C-PCM water, in PySCF, 16 runs (50 to 66 atoms): 952 to 3,740 s each on 32 vCPUs (AMD EPYC, Intel Xeon).", "def2-TZVPD single points in PySCF, in three functionals in SMD water, 3 runs (50 atoms): 1,127 to 1,220 s each on 16 vCPUs (AMD EPYC).", "a search by a learned potential (OrbMol-v2, with a cheap continuum), with single points and forces by B3LYP-D4 in C-PCM water in PySCF (39 atoms): 755 s on 16 vCPUs (Intel Xeon).", "relaxation of the likeliest forms by B3LYP-D4 in C-PCM water, in PySCF (36 atoms): 1,235 s on 16 vCPUs (Intel Xeon).", "def2-TZVPD single points in PySCF, in four functionals in SMD water, and in ωB97M-V also in C-PCM and a vacuum, 3 runs (30 to 33 atoms): 766 to 1,056 s each on 8 vCPUs (AMD EPYC, Intel Xeon).", "relaxation with outer waters by B3LYP-D4 in C-PCM water, in PySCF, 2 runs (66 to 69 atoms): 877 to 913 s each on 32 vCPUs (AMD EPYC)."]}